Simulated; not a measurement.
{"formula": "Sr2Pd5As2", "space_group": "P4/mmm", "property": "electric field gradients and quadrupole couplings", "method": {"name": "r²SCAN", "program": "dft", "known_error": "In our tests on 74 crystals, 83 quadrupole couplings of various elements lay typically 10% from the measured ones, and within 25% four times in five, though small ones can be far off."}, "notes": ["The gradients are for atoms at rest. Vzz is the tensor's principal value of largest size. A coupling is the size of eQVzz/h, for the isotope's tabulated quadrupole moment Q (Stone, IAEA, INDC(NDS)-0833, 2021). A site's number counts its element's sites in the structure's order."], "caution": "Some of these results are doubtful; see the notes after them.", "structure": {"cell": {"a": 4.571, "c": 8.622}, "sites": [["Sr", "1a", 0, 0, 0], ["Sr", "1b", 0, 0, 0.5], ["Pd", "1c", 0.5, 0.5, 0], ["Pd", "4i", 0, 0.5, 0.2249], ["As", "2h", 0.5, 0.5, 0.3249]], "relaxed_in": "r²SCAN", "starting_structure": "a calculated one from the Alexandria database"}, "values": {"sites": {"Sr1": {"Vzz_1e21_V_per_m2": 1.17, "asymmetry": 0.0, "isotope": "87Sr", "quadrupole_coupling_size_MHz": 8.61, "highest_NQR_line_MHz": 1.44}, "Sr2": {"Vzz_1e21_V_per_m2": -3.84, "asymmetry": 0.0, "isotope": "87Sr", "quadrupole_coupling_size_MHz": 28.3, "highest_NQR_line_MHz": 4.72}, "Pd1": {"Vzz_1e21_V_per_m2": null}, "Pd2": {"Vzz_1e21_V_per_m2": null}, "As": {"Vzz_1e21_V_per_m2": 11.7, "asymmetry": 0.0, "Vzz_axis": "along c", "isotope": "75As", "quadrupole_coupling_size_MHz": 88.0, "highest_NQR_line_MHz": 44.0}}}, "ground_state": {"method": "r²SCAN", "program": "dft", "energy_above_hull_meV_per_atom": 104, "magnetic_order": "none"}, "notes_on_the_results": {"notes": ["In 10²¹ V/m², Vzz comes out as −2.8 (asymmetry 0.00) at Pd1 and −8.22 (asymmetry 0.30) at Pd2. That isn't given as a value, since it's what is left of large parts that cancel, on which our codes have disagreed.", "By Löwdin's projections, As's p orbital along the axis of Vzz holds 1.13 electrons, and the two across it 1.25 each on average. These counts move charge from anions to cations, so they compare only between sites with like neighbours, and to about 0.03 electron. In our tests an imbalance of under 0.2 electron followed the gradient poorly.", "At Sr1 and Sr2, a coarser mesh of k-points may change the gradient by up to a quarter, or by 0.04 × 10²¹ V/m² where it is small."]}, "run_times": {"this_property": ["r²SCAN single point with electric field gradients (9 atoms, 2,250 k-points): 16 s on 16 vCPUs (AMD EPYC).", "r²SCAN single point with electric field gradients (9 atoms, 980 k-points): 30 s on 4 vCPUs (AMD EPYC).", "r²SCAN single point (9 atoms, 486 k-points): 27 s on 4 vCPUs (AMD EPYC).", "Together these used 8.1 vCPU-minutes."]}}